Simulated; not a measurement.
{"formula": "Y4TeS2", "space_group": "R-3m", "property": "magnetic moments under pressure", "method": {"name": "r²SCAN+rVV10, from cells of slightly less and more volume with the shape and atoms relaxed, at 0 K", "program": "dft", "known_error": "In our tests of r²SCAN on three strongly magnetic metals, the net moment's fall with pressure was within 12% of the measured one in two of them, but three times too small in YFe₂, and in 29 crystals whose d ln m/d ln V was 1 or more, another meta-GGA found no magnetic order in half, and typically differed by a factor of two in the rest."}, "notes": ["Its molecules, chains or layers are only weakly bound to one another, so the modulus, and any slope per GPa, is rough.", "The values leave out spin–orbit coupling."], "caution": "The crystal's structure or ground state is in some doubt; see the notes after the results.", "values": {"log_moment_slope_with_log_volume": 0.37, "hydrostatic_bulk_modulus_GPa": 73.0}, "structure": {"cell": {"a": 3.963, "c": 39.224}, "sites": [["Y", "6c", 0, 0, 0.1294], ["Y", "6c", 0, 0, 0.2803], ["Te", "3a", 0, 0, 0], ["S", "6c", 0, 0, 0.4234]], "relaxed_in": "r²SCAN+rVV10", "starting_structure": "a calculated one from the Alexandria database"}, "ground_state": {"method": "r²SCAN+rVV10", "program": "dft", "energy_above_hull_meV_per_atom": 39, "magnetic_order": "ferromagnetic", "kind_of_order_is_decided_in_this_method": false}, "notes_on_the_results": {"notes": ["With 2% less and more volume (steps of 0.02 in ln V), and the shape and atoms relaxed, in the same magnetic order, the pressure changes by +1.52 and −1.40 GPa, which is a bulk modulus of 73.0 GPa. Each 1% of volume changes a by 0.38% and c by 0.23%.", "The integral of the spin density's size, which is 0.06 μB per atom, changes by −0.63% when squeezed and by +0.83% when stretched, so d ln m/d ln V is 0.37. The net moment changes by −0.014 and +0.022 μB per formula unit.", "The remaining notes are on the crystal's structure and ground state.", "The magnetic order is undecided, since the lowest states are too close to rank with confidence. DFT often gives a metal weak moments that the real one lacks, so this one's may not be real."]}, "run_times": {"this_property": ["r²SCAN+rVV10 relaxation in a fixed cell, 5 runs (7 atoms, 675 k-points, spin-polarised): from 13 s (2 steps) to 29 s (3 steps) on 16 vCPUs, summing to 1.7 min."]}}